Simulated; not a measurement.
{"formula": "C11H13N5O5", "space_group": "P1", "property": "Bader charges", "method": {"name": "r²SCAN+rVV10, with Bader's analysis of the density", "program": "our DFT code", "known_error": "In our tests on over 100 crystals, our DFT code's and VASP's mean charges of an element differed by 0.01 e in the median, and by about 0.3 e at most, in perchlorates, where our DFT code's match a calculation with all the electrons."}, "notes": ["Sites are numbered by element in the order of the structure's list, and are given only where an element's atoms differ by 0.05 e or more.", "A Bader charge is not an oxidation state: in a salt it's usually smaller, and in an alloy it also counts how the atoms share the space.", "Our own script averages the atoms' charges, and gives any maximum of the density on a bond between two like atoms of a non-metal or metalloid to those atoms.", "The remaining notes are on the crystal's structure and ground state.", "In a crystal of molecules, the gap in r²SCAN+rVV10 was typically 35 to 45% narrower than by G₀W₀ in our tests."], "structure": {"cell": {"a": 4.837, "b": 8.766, "c": 13.885, "alpha": 106.2, "beta": 94.4, "gamma": 92.03}, "sites": [["C", "1a", 0, 0, 0], ["C", "1a", 0.0033, 0.4859, 0.2508], ["C", "1a", 0.0137, 0.5631, 0.3631], ["C", "1a", 0.0118, 0.0757, 0.9194], ["C", "1a", 0.0239, 0.221, 0.772], ["C", "1a", 0.1691, 0.7241, 0.3724], ["C", "1a", 0.1936, 0.0319, 0.8425], ["C", "1a", 0.268, 0.5496, 0.1166], ["C", "1a", 0.2797, 0.5413, 0.224], ["C", "1a", 0.4688, 0.0954, 0.5134], ["C", "1a", 0.6139, 0.0725, 0.3394], ["C", "1a", 0.6367, 0.0315, 0.4312], ["C", "1a", 0.6377, 0.1823, 0.0623], ["C", "1a", 0.6547, 0.4, 0.8368], ["C", "1a", 0.6993, 0.917, 0.5984], ["C", "1a", 0.69, 0.5274, 0.7101], ["C", "1a", 0.7887, 0.5688, 0.8854], ["C", "1a", 0.8037, 0.4744, 0.6072], ["C", "1a", 0.8198, 0.9155, 0.4423], ["C", "1a", 0.8393, 0.2016, 0.9209], ["C", "1a", 0.9075, 0.6056, 0.7961], ["C", "1a", 0.9396, 0.8955, 0.2783], ["H", "1a", 0.0209, 0.2794, 0.7128], ["H", "1a", 0.0697, 0.841, 0.2195], ["H", "1a", 0.1086, 0.5541, 0.7833], ["H", "1a", 0.145, 0.6479, 0.1077], ["H", "1a", 0.163, 0.4381, 0.0692], ["H", "1a", 0.1436, 0.512, 0.4855], ["H", "1a", 0.2856, 0.7697, 0.4459], ["H", "1a", 0.3845, 0.8552, 0.8863], ["H", "1a", 0.3337, 0.2435, 0.3744], ["H", "1a", 0.4435, 0.4658, 0.2373], ["H", "1a", 0.4448, 0.1969, 0.2509], ["H", "1a", 0.3997, 0.0694, 0.6541], ["H", "1a", 0.4917, 0.8963, 0.7763], ["H", "1a", 0.4763, 0.3771, 0.875], ["H", "1a", 0.5176, 0.6038, 0.7076], ["H", "1a", 0.5331, 0.6606, 0.9833], ["H", "1a", 0.5915, 0.4625, 0.0507], ["H", "1a", 0.6376, 0.4628, 0.5468], ["H", "1a", 0.7857, 0.016, 0.1267], ["H", "1a", 0.8086, 0.5787, 0.3914], ["H", "1a", 0.8348, 0.5306, 0.2114], ["H", "1a", 0.8939, 0.359, 0.596], ["H", "1a", 0.9373, 0.7329, 0.8075], ["H", "1a", 0.9467, 0.5725, 0.9469], ["H", "1a", 0.9508, 0.6873, 0.61], ["H", "1a", 0.9752, 0.3567, 0.2322], ["O", "1a", 0.0243, 0.5822, 0.6001], ["O", "1a", 0.1439, 0.8919, 0.0104], ["O", "1a", 0.1797, 0.4754, 0.4138], ["O", "1a", 0.2905, 0.1926, 0.5141], ["O", "1a", 0.3451, 0.6988, 0.2953], ["O", "1a", 0.4661, 0.2228, 0.1248], ["O", "1a", 0.534, 0.5706, 0.0831], ["O", "1a", 0.579, 0.674, 0.9185], ["O", "1a", 0.5776, 0.388, 0.736], ["O", "1a", 0.7143, 0.8639, 0.6729], ["N", "1a", 0.1948, 0.1096, 0.7694], ["N", "1a", 0.3706, 0.9194, 0.8356], ["N", "1a", 0.4465, 0.1783, 0.3205], ["N", "1a", 0.5189, 0.0337, 0.5942], ["N", "1a", 0.6661, 0.2587, 0.99], ["N", "1a", 0.77, 0.9998, 0.2632], ["N", "1a", 0.8052, 0.0598, 0.0659], ["N", "1a", 0.8567, 0.8602, 0.5213], ["N", "1a", 0.8474, 0.2723, 0.8432], ["N", "1a", 0.9741, 0.8492, 0.3626]], "relaxed_in": "r²SCAN+rVV10", "starting_structure": "a measured one from the Crystallography Open Database"}, "values": {"mean_charges_e": {"C": 0.84, "H": 0.25, "O": -1.19, "N": -1.32}, "charges_of_unlike_sites_e": {"C1": 1.51, "C2": -0.02, "C3": 0.57, "C4": 0.03, "C5": 1.23, "C6": 0.85, "C7": 1.14, "C8": 0.51, "C9": 0.43, "C10": 1.47, "C11": 1.14, "C12": 0.03, "C13": 1.94, "C14": 0.84, "C15": 1.93, "C16": 0.43, "C17": 0.56, "C18": 0.51, "C19": 1.07, "C20": 1.03, "C21": 0.01, "C22": 1.24, "H1": 0.15, "H2": 0.14, "H3": 0.04, "H4": 0.04, "H5": 0.03, "H6": 0.63, "H7": 0.08, "H8": 0.53, "H9": 0.52, "H10": 0.06, "H11": 0.52, "H12": 0.51, "H13": 0.52, "H14": 0.08, "H15": 0.06, "H16": 0.63, "H17": 0.61, "H18": 0.04, "H19": 0.51, "H20": 0.06, "H21": 0.05, "H22": 0.04, "H23": 0.07, "H24": 0.04, "H25": 0.62, "H26": 0.05, "O1": -1.16, "O2": -1.23, "O3": -1.19, "O4": -1.23, "O5": -1.11, "O6": -1.26, "O7": -1.18, "O8": -1.18, "O9": -1.1, "O10": -1.26}, "mean_basin_volumes_Å3": {"C": 6.5, "H": 4.4, "O": 15.9, "N": 14.1}}, "ground_state": {"method": "r²SCAN+rVV10", "program": "our DFT code", "energy_above_hull_meV_per_atom": 180, "magnetic_order": "none"}, "run_times": {"this_property": ["Our DFT code, r²SCAN+rVV10 single point with Bader charges (68 atoms, 96 k-points): 1.8 min on 16 vCPUs (Intel Xeon)."]}}